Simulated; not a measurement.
{"formula": "Mg30MnVO32", "space_group": "P4/mmm", "property": "effective masses", "method": {"name": "r²SCAN+U without spin–orbit coupling or phonons, as the bare bands' conductivity masses, averaged over each edge's carriers at 300 K", "program": "The DFT code and BoltzTraP2 26.3.1"}, "notes": ["A carrier's mass is the harmonic mean over directions.", "The distance to the next band is the least at one k-point, among the states within 0.1 eV of the edge.", "A density-of-states mass is that of one band with both spins which would hold as many carriers.", "The moments are held in their order, which a real crystal may have lost at 300 K. Another order, even of nearly the same energy, can halve or double a heavy mass.", "Values are capped at 50 mₑ. A heavier mass is only rough, and the interpolation's noise can make it far too light.", "The calculated cell is nearly 32 copies of a smaller one. That folds the bands, so the next band can be the same one, brought from another wavevector.", "These masses can depend strongly on the U, and with the same U two codes differed by a quarter in one of our tests. Real carriers in such a crystal may hop as small polarons, which are left out.", "The remaining notes are on the crystal's structure and ground state.", "In our tests on oxides, the gap in r²SCAN with a U missed measured ones by 0.5 eV on average, and was about as often too wide as too narrow.", "r²SCAN+U can choose the wrong magnetic order, or give one to a crystal that really has none."], "caution": "Some of these results are doubtful; see the notes after them.", "values": {"electron_mass_mₑ": 0.37, "electron_density_of_states_mass_mₑ": 0.29, "effective_density_of_conduction_states_at_300_K_per_cm3": 3.8e+18, "distance_to_the_next_conduction_band_of_its_spin_eV": 0.89, "distance_to_the_conduction_bottom_of_the_other_spin_eV": 0.03, "hole_mass_mₑ": "over 50", "hole_masses_by_direction_mₑ": {"in the ab plane": "over 50", "along c": 20}, "hole_density_of_states_mass_mₑ": 16, "effective_density_of_valence_states_at_300_K_per_cm3": 1.5e+21, "distance_to_the_next_valence_band_of_its_spin_eV": 0.0, "distance_to_the_valence_top_of_the_other_spin_eV": 1.02}, "structure": {"cell": {"a": 8.437, "c": 8.438}, "sites": [["Mg", "1a", 0, 0, 0], ["Mg", "1b", 0, 0, 0.5], ["Mg", "2e", 0, 0.5, 0.5], ["Mg", "2f", 0, 0.5, 0], ["Mg", "4j", 0.249, 0.249, 0], ["Mg", "4k", 0.2495, 0.2495, 0.5], ["Mg", "8s", 0.2499, 0, 0.2501], ["Mg", "8t", 0.2485, 0.5, 0.2503], ["Mn", "1c", 0.5, 0.5, 0], ["V", "1d", 0.5, 0.5, 0.5], ["O", "2g", 0, 0, 0.2502], ["O", "2h", 0.5, 0.5, 0.2512], ["O", "4i", 0, 0.5, 0.2506], ["O", "4l", 0.2489, 0, 0], ["O", "4m", 0.2494, 0, 0.5], ["O", "4n", 0.2426, 0.5, 0], ["O", "4o", 0.2451, 0.5, 0.5], ["O", "8r", 0.2503, 0.2503, 0.25]], "relaxed_in": "r²SCAN+U (U = 1.7 eV on Mn and 1 eV on V)", "starting_structure": "a calculated one from the Materials Project"}, "ground_state": {"method": "r²SCAN+U", "program": "dft", "energy_above_hull_meV_per_atom": 10, "magnetic_order": "ferrimagnetic", "kind_of_order_is_decided_in_this_method": false}, "notes_on_the_results": {"notes": ["Holes: 260 mₑ in the ab plane and 20.0 along c, with a harmonic mean of 52. Their density-of-states mass, that of one band with both spins which would hold as many carriers as all their valleys do, is 15.6 mₑ. Two bands of one spin meet at the edge, to within 5 meV. The other spin's edge lies about 1.02 eV lower.", "The remaining notes are on the crystal's structure and ground state.", "The lowest calculated mixture of competing phases rests on the fitted energy of Mn, with which that metal's compounds are usually off by 0.1 eV for each of its atoms, and seldom by over 0.3. Alloys and other metal-rich compounds of Mn are left out in r²SCAN+U, and one of them might lower the mixture.", "The magnetic order is undecided, since the lowest states are too close to rank with confidence."], "on_the_method": {"known_error": "We have no test on magnets or on bands as narrow as its holes', whose masses depend strongly on the functional and the U, and whose real carriers often hop as small polarons."}}, "run_times": {"this_property": ["r²SCAN+U single point with band energies, 8 runs (64 atoms, 96 k-points, spin-polarised): from 44 s (bands at 1 k-point) to 3.7 min (bands at 160 k-points) on 16 vCPUs, summing to 18 min.", "BoltzTraP2, band interpolation and Boltzmann transport (64 atoms, 5 bands, 93 irreducible k-points): 4 s on 4 vCPUs (AMD EPYC).", "Together these used 4.7 vCPU-hours."]}}